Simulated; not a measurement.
{"formula": "SrSnS3", "space_group": "Pnma", "property": "point defect", "of": {"defect": "Al on Sn's site"}, "method": {"name": "HSE06 supercell at one k-point, with the atoms held where r²SCAN left them after a search in PBEsol, and corrected for its size", "program": "VASP 6.6.1, with our DFT code for the band gap and the permittivities, and pydefect 0.10.1 for the correction", "known_error": "Only two deep acceptors' levels were checked, which were 0.06 and 0.13 eV deeper than measured; it binds localised holes less deeply than our study in r²SCAN, by up to 2 eV in the widest gaps."}, "notes": ["Charges from +1 to −1 were calculated, in a supercell of 80 atoms whose images lie 11.4 Å apart. There, at one mean-value k-point, away from Γ, VASP relaxed nine defect structures with PBEsol, and then, with r²SCAN, the best at each charge that the defect held. A relaxation stops, often at its first step in the second functional, once it is predicted to gain under 4 meV more in the first or 8 meV in the second, and that gain is counted. One that runs out of steps may have up to 50 meV left. The size correction (after Kumagai and Oba) uses a static permittivity of 14 to 20 by axis.", "VASP then ran HSE06 on four of the defect's structures and on the perfect cell, with the atoms held. Those are the states that were stable in r²SCAN or might become so, and the hybrid hasn't tested any other charge. The valence-band top is the perfect cell's highest level, moved by r²SCAN's step from its k-point to the true top, and the gap of 1.6 eV is HSE06's by our DFT code. These values leave out spin–orbit coupling, which hardly changes the ground state's gap.", "This Al has no valence electron left to give once the defect's charge is −1, so at +1 the further holes are on the host's atoms. Only the nearest neighbours are listed, so longer bonds may be left out.", "The remaining notes are on the crystal's structure and ground state.", "The gap in r²SCAN is typically 20 to 30% too narrow, by our tests."], "caution": "Some of these results are doubtful; see the notes after them.", "structure": {"cell": {"a": 8.336, "b": 3.888, "c": 14.179}, "sites": [["Sr", "4c", 0.0754, 0.25, 0.1769], ["Sn", "4c", 0.3278, 0.25, 0.9422], ["S", "4c", 0.2039, 0.25, 0.785], ["S", "4c", 0.3472, 0.25, 0.5047], ["S", "4c", 0.4737, 0.25, 0.1043]], "relaxed_in": "r²SCAN", "starting_structure": "a calculated one from the Materials Project"}, "values": {"host_band_gap_eV": 1.61, "stable_charges": [1, -1], "transition_levels": [{"charges": "+1/-1", "above_valence_band_eV": 0.41, "below_conduction_band_eV": 1.2}]}, "ground_state": {"method": "r²SCAN", "program": "our DFT code", "energy_above_hull_meV_per_atom": 4, "magnetic_order": "none"}, "notes_on_the_results": {"notes": ["As the Fermi level rises through the gap, the defect's charge goes from +1 to −1. (+1/−1) lies 0.41 eV above the valence-band top and 1.20 eV below the conduction-band bottom. It takes more than one electron at once (negative U), and there the charge 0 lies 0.11 eV higher.", "Counting from the valence-band top, the study from r²SCAN's energies, in the same gap, has (+1/0) unsettled at 0.20 eV; (0/−1) at 0.45 eV. That study's energy at a charge of 0 isn't plain r²SCAN's, whose self-interaction tends to spread a carrier. The trapped hole's energy is taken from its orbital, as calculated in the same structure without that carrier.", "At a charge of −1, it has 6 S at 2.31 to 2.54 Å, where Sn had 6 S at 2.46 to 2.64 Å. At a charge of +1, it has 6 S at 2.30 to 2.66 Å, where Sn had 6 S at 2.46 to 2.64 Å, and lies 0.5 Å off the site, and 2 S atoms have moved 0.7 to 0.8 Å off their sites, and two S have formed a bond of 2.11 Å.", "With self-interaction taken out, the study in r²SCAN traps a hole 0.45 eV from the valence-band top, at a charge of 0. Methods can differ by half an eV or more on such a carrier, even on one structure."]}, "run_times": {"this_property": ["Our DFT code, r²SCAN single point (20 atoms, 24 k-points): 17 s on 4 vCPUs (AMD EPYC).", "Our DFT code, HSE06 single point with band energies (20 atoms, 32 k-points, bands at 4 k-points): 2.6 min on 32 vCPUs (AMD EPYC).", "Our DFT code, r²SCAN single point with band energies (20 atoms, 42 k-points, bands at 4 k-points): 23 s on 4 vCPUs (AMD EPYC).", "Our DFT code, r²SCAN DFPT Γ-point phonons, permittivity and Born charges with their ground state (20 atoms, 60 k-points, further k-points of its own for the field's response): 1.7 min on 16 vCPUs (AMD EPYC).", "pydefect, finite-size charge corrections, 18 runs: 2 to 4 s each on 4 vCPUs (AMD EPYC), summing to 49 s.", "Its runs, timed or not, include those on the perfect crystal, and the semilocal search for the defect's structures."]}}